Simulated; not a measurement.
{"material": "amorphous SiO₂/largely crystalline HfO₂ with an oxide layer of 50% Ca and 50% La, at 3.6×10¹⁴ cations/cm²", "family": "thinner and thicker dipole layers between amorphous silica and largely crystalline hafnia", "design": {"dopant": "Ca", "codopant": "La", "share": 50, "cations": 4}, "added_cations_1e14_per_cm2": {"Ca": 1.81, "La": 1.81}, "method": "Learned potentials made this structure. NEP89 quenched the two films, and PET-MAD relaxed them, and then, with every mass set to 25 u, melted the middle of the stack at 5000 K, held it at 3200 K for 4.5 ps, cooled it to 1400 K in 9 ps and then to 100 K, and relaxed it. r²SCAN at 500 eV (PAW, Γ point, dipole correction) then relaxed it for up to 12 steps, towards 0.12 eV/Å. Atoms tagged 0 stayed where the potentials put them, and those tagged 2 moved as one body. The undoped stacks' and crystalline oxides' values were calculated beforehand in the DFT code, with the same PAW files. A threshold shift is the vacuum step of a blank, which is the same stack with a layer of HfO₂, less this stack's. The blank's layer has as many cations as this one. What HSE06 adds to the blank is taken from a blank with eight. No cell was tested for whether bonds still join the silica to the hafnia.", "check_against_measurements": "At this dose the method failed its check. With La, Al and Y, mean shifts from the blank were 0.165 V off, where predicting no shift gives 0.166, though the three came out in the measured order. From the stack with no layer, which wasn't the check's zero, they were 0.05 V off. The measured values were interpolated or scaled from other doses, and the other elements and quantities are unchecked at this one. No measured shift was compared for Ca. Measured with La alone, in other stacks: −55 mV for each 10¹⁴/cm² (Suarez-Segovia et al., IEEE Electron Device Letters), and −0.35 V from a cap of unknown dose (Sato et al., VLSI Symposium 2008).", "limits": "There is no silicon channel, gate metal or fixed charge, and the layer was put at the interface by hand. The potentials have no explicit long-range electrostatics. PET-MAD's energies favour large dipoles more than r²SCAN's do, so it probably exaggerates differences between layers. The slab's free faces can set its gap. The melt's height is fixed by an assumed volume for each oxide, which the added thickness mostly repeats.", "note": "This is one small glass. Its step scatters from glass to glass by 0.6 to 1.2 V, depending on the layer, so only the mean of many is a prediction. A state's shares are as the DFT code divides it among the atoms, and another division would give other shares.", "zero_of_the_shifts": "The blank only adds HfO₂ to HfO₂, which should shift nothing, yet its vacuum step lies 0.21 ± 0.05 V from that of the stack with no layer, for an unknown cause. So the zero of these shifts is unsure by about that much, and those from the blank were mostly more negative than the measured ones.", "threshold_shift_of_all_cells_V": {"mean": -0.35, "standard_error": 0.078, "cells": 127, "mean_from_the_stack_with_no_layer": -0.136}, "r2SCAN": {"vacuum_step_hafnia_less_silica_eV": -1.322, "slab_gap_eV": 3.957, "highest_filled_state_shares": {"O": 0.94, "Si": 0.04, "Hf": 0.01, "Ca": 0.01, "La": 0.0}, "lowest_empty_state_shares": {"O": 0.3, "Si": 0.01, "Hf": 0.18, "Ca": 0.01, "La": 0.51}, "threshold_shift_V": -0.277, "largest_force_left_eV_per_angstrom": 0.097, "dopants": {"Ca": {"effective_coordination_number": 4.94, "oxygen_bond_angstrom": 2.328, "share_of_its_oxygens_on_Si": 0.55, "share_of_its_oxygens_on_Hf": 0.55}, "La": {"effective_coordination_number": 4.96, "oxygen_bond_angstrom": 2.459, "share_of_its_oxygens_on_Si": 0.42, "share_of_its_oxygens_on_Hf": 0.83}}, "Si_O_Si_bridges": 44, "oxygens_on_one_Si": 8, "O_O_bonds": 0}, "structure_from_the_learned_potentials": {"cell_angstrom": [10.5, 10.5, 28.0], "elements": "O O Si O O Si O Si Si O O O Si O O O O O O O O O O Si O O O O O Si Si O Si Si O O O O Si O O O O Si Si O Si Si Si O O Si Si O Si O O O Si O O O Si O Si O O Si O O O Si O O Hf O O O Hf O Hf O O O O O O Hf O O Hf O O O O O Hf O Hf O Hf O Hf O Hf Hf O Hf Hf Hf O Hf O O Hf O O Hf O Hf O Hf O O O O O O O O Hf Hf O Hf O O O O Hf O Hf O O O O Ca La O La Ca O O O", "tags": "101110010000011110111100011001100101111000100010100000101101001000011010121221211211122112111121122211222212222121212122112212211112111222211212111111111", "positions_angstrom": [[6.186, 9.938, 12.591], [4.267, 9.809, 8.841], [2.108, 2.75, 10.603], [10.163, 3.308, 13.67], [3.002, 3.102, 11.938], [1.011, 0.326, 6.794], [6.202, 9.382, 6.921], [7.582, 0.166, 12.114], [4.406, 6.244, 7.263], [1.91, 1.123, 5.692], [3.037, 5.492, 7.653], [6.726, 3.792, 5.233], [10.164, 8.204, 6.681], [1.151, 6.622, 10.013], [8.522, 0.561, 13.304], [2.028, 3.875, 9.436], [8.707, 3.68, 11.436], [7.624, 4.59, 7.651], [2.091, 10.174, 13.342], [5.692, 2.362, 17.242], [2.986, 4.044, 18.922], [2.651, 1.357, 10.007], [8.337, 10.475, 7.911], [10.288, 6.881, 9.223], [7.386, 8.302, 8.96], [0.616, 2.751, 11.283], [8.303, 9.586, 11.085], [5.408, 3.419, 7.515], [9.9, 5.67, 8.217], [2.597, 9.047, 12.292], [5.764, 8.377, 12.678], [10.489, 1.35, 7.499], [3.357, 1.663, 6.219], [1.374, 6.403, 11.583], [8.288, 2.269, 6.58], [0.229, 5.368, 12.191], [4.72, 4.682, 13.127], [1.455, 7.811, 12.4], [7.841, 8.15, 10.499], [9.252, 4.658, 5.729], [2.946, 2.609, 7.5], [0.332, 9.541, 6.068], [2.804, 5.701, 11.767], [2.288, 4.052, 7.829], [7.985, 3.82, 6.261], [8.599, 2.178, 9.215], [7.76, 2.757, 10.474], [4.647, 9.438, 7.3], [2.81, 10.349, 9.395], [0.233, 6.815, 6.046], [1.908, 10.267, 8.018], [6.268, 4.406, 8.504], [8.918, 1.454, 7.818], [4.84, 5.424, 5.897], [3.183, 4.51, 12.785], [10.433, 8.205, 8.295], [1.918, 7.336, 15.215], [6.566, 3.746, 9.936], [7.622, 9.087, 7.575], [9.126, 7.128, 10.367], [4.16, 0.255, 6.447], [5.475, 5.844, 8.471], [10.163, 3.788, 12.133], [4.175, 7.852, 7.053], [10.364, 5.351, 6.685], [8.543, 8.26, 6.522], [1.026, 4.237, 6.827], [5.634, 4.105, 14.353], [6.6, 7.628, 11.446], [4.233, 2.712, 5.303], [7.131, 1.513, 11.266], [5.255, 3.833, 5.918], [6.216, 7.65, 14.08], [6.805, 0.733, 22.707], [7.13, 2.491, 18.554], [6.808, 4.233, 22.716], [1.554, 0.731, 22.707], [0.419, 0.783, 19.043], [2.849, 9.474, 22.338], [8.503, 2.53, 16.924], [7.08, 6.241, 18.641], [9.575, 2.481, 20.947], [5.689, 0.699, 19.152], [0.572, 2.521, 17.079], [8.232, 7.834, 18.623], [9.246, 7.733, 22.759], [6.853, 5.98, 20.755], [4.404, 4.028, 17.428], [7.12, 4.802, 14.134], [6.85, 9.483, 20.749], [1.897, 5.82, 18.625], [8.148, 0.542, 18.393], [5.771, 9.631, 17.011], [6.767, 6.56, 16.656], [6.854, 2.49, 20.753], [3.62, 6.099, 17.63], [9.761, 4.128, 17.388], [1.602, 5.977, 20.755], [2.852, 2.477, 22.341], [6.806, 7.734, 22.708], [6.942, 9.37, 18.638], [4.896, 4.803, 15.659], [8.101, 9.48, 22.333], [4.322, 9.476, 20.947], [0.188, 0.731, 21.233], [8.102, 2.479, 22.337], [3.141, 9.459, 17.142], [8.102, 5.98, 22.34], [2.85, 5.975, 22.342], [0.187, 7.73, 21.234], [3.995, 7.727, 22.765], [4.431, 0.622, 17.543], [4.0, 4.226, 22.767], [8.2, 4.433, 18.613], [5.436, 7.728, 21.237], [5.673, 7.702, 19.126], [4.324, 5.978, 20.954], [9.832, 0.842, 17.228], [1.553, 7.727, 22.71], [0.19, 4.23, 21.237], [9.233, 5.148, 15.787], [1.644, 9.527, 18.512], [9.246, 0.728, 22.758], [9.573, 9.481, 20.942], [4.101, 8.411, 12.621], [3.994, 0.722, 22.76], [1.604, 2.487, 20.754], [3.212, 2.314, 16.938], [10.294, 0.844, 15.251], [2.967, 0.706, 18.958], [7.792, 6.447, 14.953], [5.441, 4.23, 21.241], [5.847, 2.55, 14.416], [1.882, 2.401, 18.655], [0.254, 9.564, 17.091], [4.326, 2.48, 20.954], [1.6, 9.478, 20.751], [9.25, 4.228, 22.761], [5.436, 0.728, 21.235], [0.441, 4.241, 19.122], [0.702, 5.885, 14.944], [1.557, 4.23, 22.715], [0.987, 5.314, 16.87], [9.574, 5.98, 20.951], [9.64, 7.219, 14.473], [0.4, 9.114, 14.71], [1.464, 1.957, 14.406], [2.499, 9.431, 10.697], [4.337, 7.62, 16.078], [8.103, 2.376, 14.477], [5.724, 4.293, 18.975], [2.15, 4.479, 14.07], [1.095, 7.652, 18.999]]}, "structure_after_r2SCAN": {"cell_angstrom": [10.5, 10.5, 28.0], "elements": "O O Si O O Si O Si Si O O O Si O O O O O O O O O O Si O O O O O Si Si O Si Si O O O O Si O O O O Si Si O Si Si Si O O Si Si O Si O O O Si O O O Si O Si O O Si O O O Si O O Hf O O O Hf O Hf O O O O O O Hf O O Hf O O O O O Hf O Hf O Hf O Hf O Hf Hf O Hf Hf Hf O Hf O O Hf O O Hf O Hf O Hf O O O O O O O O Hf Hf O Hf O O O O Hf O Hf O O O O Ca La O La Ca O O O", "tags": "101110010000011110111100011001100101111000100010100000101101001000011010121221211211122112111121122211222212222121212122112212211112111222211212111111111", "positions_angstrom": [[6.239, 9.843, 12.565], [4.267, 9.809, 8.841], [2.142, 2.678, 10.539], [10.346, 3.236, 13.642], [3.131, 3.018, 11.796], [1.011, 0.326, 6.794], [6.202, 9.382, 6.921], [7.596, 0.133, 12.077], [4.406, 6.244, 7.263], [1.91, 1.123, 5.692], [3.037, 5.492, 7.653], [6.726, 3.792, 5.233], [10.164, 8.204, 6.681], [1.19, 6.596, 9.936], [8.564, 0.511, 13.243], [2.003, 3.842, 9.422], [8.777, 3.582, 11.452], [7.624, 4.59, 7.651], [2.302, 10.036, 13.249], [6.118, 2.103, 16.962], [3.408, 3.764, 18.672], [2.669, 1.284, 9.974], [8.337, 10.475, 7.911], [10.288, 6.881, 9.223], [7.386, 8.302, 8.96], [0.683, 2.61, 11.26], [8.335, 9.567, 11.05], [5.408, 3.419, 7.515], [9.9, 5.67, 8.217], [2.742, 8.892, 12.203], [5.879, 8.267, 12.62], [10.489, 1.35, 7.499], [3.357, 1.663, 6.219], [1.492, 6.29, 11.471], [8.288, 2.269, 6.58], [0.373, 5.236, 12.085], [4.935, 4.605, 12.855], [1.59, 7.671, 12.335], [7.888, 8.133, 10.472], [9.252, 4.658, 5.729], [2.946, 2.609, 7.5], [0.332, 9.541, 6.068], [2.94, 5.61, 11.577], [2.288, 4.052, 7.829], [7.985, 3.82, 6.261], [8.599, 2.178, 9.215], [7.766, 2.73, 10.481], [4.647, 9.438, 7.3], [2.81, 10.291, 9.378], [0.233, 6.815, 6.046], [1.908, 10.267, 8.018], [6.268, 4.406, 8.504], [8.918, 1.454, 7.818], [4.84, 5.424, 5.897], [3.378, 4.433, 12.591], [10.433, 8.205, 8.295], [2.163, 7.128, 15.053], [6.599, 3.753, 9.939], [7.622, 9.087, 7.575], [9.163, 7.108, 10.378], [4.16, 0.255, 6.447], [5.475, 5.844, 8.471], [10.259, 3.673, 12.098], [4.175, 7.852, 7.053], [10.364, 5.351, 6.685], [8.543, 8.26, 6.522], [1.026, 4.237, 6.827], [5.863, 3.982, 14.053], [6.673, 7.542, 11.38], [4.233, 2.712, 5.303], [7.119, 1.462, 11.218], [5.255, 3.833, 5.918], [6.394, 7.512, 13.984], [7.276, 0.449, 22.465], [7.518, 2.222, 18.327], [7.279, 3.949, 22.475], [2.025, 0.447, 22.466], [0.852, 0.522, 18.805], [3.321, 9.19, 22.096], [8.896, 2.285, 16.738], [7.508, 5.97, 18.404], [10.046, 2.197, 20.706], [6.124, 0.447, 18.9], [0.969, 2.262, 16.818], [8.655, 7.558, 18.29], [9.718, 7.449, 22.518], [7.324, 5.696, 20.513], [4.803, 3.764, 17.181], [7.358, 4.677, 13.898], [7.321, 9.199, 20.508], [2.289, 5.539, 18.387], [8.563, 0.261, 18.151], [6.184, 9.368, 16.778], [7.004, 6.274, 16.468], [7.325, 2.206, 20.511], [4.002, 5.823, 17.431], [10.14, 3.879, 17.185], [2.073, 5.693, 20.513], [3.323, 2.193, 22.099], [7.277, 7.45, 22.467], [7.366, 9.091, 18.387], [5.131, 4.597, 15.392], [8.572, 9.196, 22.092], [4.793, 9.192, 20.706], [0.659, 0.447, 20.992], [8.574, 2.195, 22.096], [3.536, 9.216, 16.898], [8.573, 5.696, 22.098], [3.322, 5.691, 22.101], [0.658, 7.446, 20.992], [4.466, 7.443, 22.523], [4.846, 0.358, 17.299], [4.471, 3.941, 22.525], [8.623, 4.17, 18.44], [5.907, 7.443, 20.996], [6.121, 7.434, 18.905], [4.796, 5.694, 20.713], [10.227, 0.588, 17.009], [2.025, 7.443, 22.468], [0.662, 3.946, 20.996], [9.466, 5.001, 15.693], [2.058, 9.263, 18.27], [9.718, 0.444, 22.517], [10.044, 9.197, 20.7], [4.224, 8.237, 12.535], [4.466, 0.438, 22.519], [2.076, 2.203, 20.512], [3.618, 2.052, 16.694], [10.592, 0.59, 15.024], [3.403, 0.442, 18.722], [8.053, 6.266, 14.788], [5.912, 3.946, 21.0], [6.067, 2.428, 14.077], [2.302, 2.128, 18.402], [0.653, 9.317, 16.873], [4.798, 2.196, 20.712], [2.071, 9.194, 20.509], [9.721, 3.944, 22.519], [5.907, 0.444, 20.993], [0.872, 3.933, 18.885], [0.932, 5.71, 14.771], [2.029, 3.946, 22.474], [1.313, 5.072, 16.658], [10.046, 5.696, 20.709], [9.867, 7.044, 14.3], [0.671, 8.894, 14.549], [1.725, 1.79, 14.228], [2.54, 9.314, 10.637], [4.652, 7.358, 15.868], [8.284, 2.284, 14.42], [6.147, 3.996, 18.724], [2.393, 4.387, 13.894], [1.523, 7.384, 18.764]]}, "run_times": ["melt and quench of 2 cells with the learned potential PET-MAD, 64 runs (153 atoms): 2,078 to 5,791 s each on 4 vCPUs (AMD EPYC, Intel Xeon).", "r²SCAN relaxation, 127 runs (153 atoms): 92 to 796 s each on 16 vCPUs (AMD EPYC, Intel Xeon).", "HSE06 single point, 4 runs (153 atoms): 467 to 1,190 s each on 16 vCPUs (AMD EPYC, Intel Xeon)."]}